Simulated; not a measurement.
{"formula": "Mo0.5W0.5Se2", "space_group": "P6_3/mmc", "property": "random alloy", "of": {"alloy": "Mo1-xWxSe2", "x": 0.5}, "method": {"name": "r²SCAN+rVV10 on a special quasirandom cell of 108 atoms, at 0 K and without the entropy of mixing; the gap is HSE06's without spin–orbit coupling, self-consistent on one k-point, plus what a dense mesh adds in the end members, and with degenerate band edges averaged", "program": "The DFT code, and icet 4.0 for the arrangement", "known_error": "In our tests on 150 semiconductors to which it gave 1 to 4 eV, HSE06 missed the measured gap by 0.3 eV on average, and was up to about 1 eV too narrow in ionic ones; in 15 alloys, mostly of tetrahedral semiconductors, its bowing was 0.2 eV off on average."}, "notes": ["The distances are means over each shared site's 6 nearest atoms.", "The formation energy is relative to bcc Mo, bcc W and trigonal Se.", "Coordinates of k are in the reciprocal axes of the conventional cell."], "caution": "Some of these results are doubtful; see the notes after them.", "values": {"band_gap_eV": 1.44, "band_gap_with_spin_orbit_eV": 1.41, "gap_type": "indirect", "valence_top_at": "Γ", "conduction_bottom_at": "near k = (0.18, 0.18, 0)", "least_direct_gap_eV": 1.85, "gaps_to_the_conduction_edge_at_other_points_eV": {"K": 1.62}, "bowing_at_this_x_eV": 0.02, "end_members_gaps_in_this_structure_eV": {"MoSe2": 1.39, "WSe2": 1.5}, "mixing_energy_meV_per_atom": -1.3, "interaction_parameter_eV_per_shared_site": -0.016, "formation_energy_eV_per_atom": -0.686, "density_g_per_cm3": 7.98, "volume_Å3_per_atom": 20.66, "volume_above_vegards_law_percent": 0.0, "mean_nearest_neighbour_distances_Å": {"Mo–Se": 2.53, "W–Se": 2.53}}, "measured": ["Measured on Mo0.5W0.5Se2 (monolayer, P63/mmc): optical gap 1.65 eV (monolayer, 12 K, photoluminescence).", "Measured on Mo0.5W0.5Se2 (monolayer, P63/mmc): optical gap 1.57 eV (monolayer, 300 K, photoluminescence)."], "structure": {"cell": {"a": 3.303, "c": 13.118}, "sites": [[{"Mo": 0.5, "W": 0.5}, "2c", "1/3", "2/3", 0.25], ["Se", "4f", "1/3", "2/3", 0.6234]], "relaxed_in": "r²SCAN+rVV10", "starting_structure": "one between the relaxed MoSe2 and WSe2, both begun in the structure of MoSe2, which is a calculated one from the Materials Project"}, "ground_state": {"method": "r²SCAN+rVV10", "program": "dft", "energy_above_hull_meV_per_atom": 0}, "notes_on_the_results": {"notes": ["The gap with spin–orbit coupling is HSE06's, less the 0.03 eV that the coupling takes from r²SCAN+rVV10's gap in this cell.", "The structure is the supercell's average, in MoSe2's symmetry, and the atoms lie up to 0.01 Å from its sites. A learned potential took the relaxation's first steps, and DFT finished it.", "Another structure of this formula, one from the Materials Project in space group P-6m2, lies 1 meV per atom above the crystal, which counts as a tie, and has nearly the same volume."]}, "run_times": {"this_property": ["r²SCAN+rVV10 single point, 4 runs (6 atoms): from 15 s (144 k-points) to 26 s (98 k-points, spin-polarised) on 4 vCPUs, summing to 76 s.", "r²SCAN+rVV10 relaxation, 6 runs (6 atoms): from 12 s (98 k-points, 2 steps) to 2.2 min (98 k-points, 12 steps) on 4 vCPUs, summing to 4.8 min.", "r²SCAN+rVV10 relaxation (108 atoms, 2×2×2 k-mesh, 6 steps): 25 min on 16 vCPUs (AMD EPYC).", "r²SCAN+rVV10 single point with band energies, 7 runs (6 atoms): from 7 s (300 k-points, bands at 8 k-points) to 14 s (98 k-points, bands at 70 k-points) on 4 vCPUs, summing to 73 s.", "r²SCAN+rVV10 single point with band energies (108 atoms, 1 k-point, bands at 5 k-points): 8.9 min on 16 vCPUs (Intel Xeon).", "The learned potential PET-MAD, first guess at the structure, which DFT may not use (6 atoms): 13 s on 4 vCPUs (Intel Xeon).", "The learned potential PET-MAD, relaxations of the shaken end members, with the choice of their supercell (108 atoms): 33 s on 4 vCPUs (Intel Xeon).", "HSE06 single point with band energies, 4 runs (6 atoms, bands at 3 k-points): from 32 s to 64 s (both of those: 128 k-points) on 16 vCPUs, summing to 3.1 min.", "icet and the learned potential PET-MAD, search for a special quasirandom structure, and its relaxation to start DFT from (108 atoms): 31 s on 4 vCPUs (Intel Xeon).", "r²SCAN+rVV10+SOC single point with band energies, 2 runs (6 atoms, 18 k-points, bands at 3 k-points): 32 to 45 s each on 4 vCPUs.", "r²SCAN+rVV10+SOC single point with band energies (108 atoms, 1 k-point, bands at 2 k-points): 72 min on 32 vCPUs (AMD EPYC).", "HSE06 single point with unfolded bands (108 atoms, 1 k-point, bands at 3 k-points): 78 min on 32 vCPUs (AMD EPYC).", "Together these used 91 vCPU-hours.", "Its runs, timed or not, include those on its pure end members."]}}